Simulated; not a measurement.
{"formula": "La3Zn7Ga4", "space_group": "C2/m", "property": "optical response and colour of a metal", "method": {"name": "r²SCAN", "program": "dft", "known_error": "In our tests on 21 metals, its reflectance near 633 nm missed the measured one by 4 percentage points in the median, but by 19 to 28 in copper, TiN and AuAl₂, and in an earlier test by 38 in VN."}, "notes": ["The spectrum is that of independent particles, without local fields or spin–orbit coupling. The free electrons' damping isn't calculated, but taken as 0.1 eV. The transitions between bands are smeared by 0.1 eV, and their lifetimes, which would smooth peaks and dips, are left out.", "A reflectance is a flat surface's at normal incidence, and the colour is that of its mirror reflection in daylight. They and ε are means over polarisations. The film is free-standing and has that mean ε, and the sunlight is AM1.5G. The sphere is far smaller than the wavelength, and a value for a range is a mean over photon energy.", "r²SCAN misplaces the f levels of La, so the transitions from or to them are unreliable.", "The lowest plasmon is taken as the first energy at which ε₁ rises through zero with an ε₂ under 2, or under 5 if that zero is sharp. The strongest peak of energy loss can lie far higher. Over 8 eV ε₁ often grazes zero, so the plasmon can be many eV wide, and another zero could have counted. Its energy hasn't been tested against measurement."], "structure": {"cell": {"a": 16.203, "b": 4.426, "c": 9.37, "beta": 125.18}, "sites": [["La", "2a", 0, 0, 0], ["La", "4i", 0.3009, 0, 0.299], ["Zn", "2c", 0, 0, 0.5], ["Zn", "4i", 0.1466, 0, 0.8727], ["Zn", "4i", 0.3429, 0, 0.7026], ["Zn", "4i", 0.4998, 0, 0.3019], ["Ga", "4i", 0.143, 0, 0.4225], ["Ga", "4i", 0.3455, 0, 0.978]], "relaxed_in": "r²SCAN", "starting_structure": "a calculated one from the Alexandria database"}, "values": {"unscreened_plasma_energy_of_free_electrons_eV": 3.15, "least_unscreened_plasma_energy_over_polarisations_eV": 2.47, "polarisation_of_plasmon_and_onset": "in the direction in which the crystal conducts best", "lowest_plasmon_eV": 13.1, "interband_onset_eV": null, "reflectance_percent": {"450 nm": 59, "550 nm": 63, "633 nm": 63, "650 nm": 63}, "permittivity_at_633_nm": {"ε1": -5.0, "ε2": 29}, "interband_ε2": {"0.5 eV": 61, "0.75 eV": 47, "1 eV": 46, "1.25 eV": 45, "1.5 eV": 38, "2 eV": 28, "3 eV": 15, "5 eV": 7.4}, "plasmonic_quality_−ε1/ε2_at_633_nm": 0.17, "colour_CIELAB": {"L*": 83, "a*": -1, "b*": 3, "C*": 3}, "sunlight_absorbed_by_an_opaque_piece_percent": 37, "daylight_through_a_10_nm_film_percent": 17, "width_of_hyperbolic_range_eV": 0.0, "absorption_of_a_small_sphere_in_water_um2_per_um3": {"400 to 700 nm": 13, "700 to 1350 nm": 3.7}, "mean_interband_ε2_from_800_to_2500_nm": 46}, "ground_state": {"method": "r²SCAN", "program": "dft", "energy_above_hull_meV_per_atom": 69, "magnetic_order": "none"}, "notes_on_the_results": {"notes": ["The free electrons' plasma energy is 3.15 eV (3.6 along b, 3.3 at 15° from c and 2.5 at 50° from a). The plasmon is given for light polarised in the direction in which the crystal conducts best. That polarisation's ε₁ first rises through zero at 1.02 eV, but with an ε₂ of 37 that is too damped to count as a plasmon. The lowest zero that is sharp, or has little loss, is the plasmon at 13.10 eV.", "For light polarised in the direction in which the crystal conducts best, the ε₂ of the transitions between bands is already over 1 at 0.3 eV, the lowest energy that is looked at, so no onset is given. A clear window, in which it stays under 1 just above the plasmon, is looked for only where the plasmon lies under 5 eV.", "At 633 nm, depending on the polarisation, the reflectance runs from 62 to 65%, a contrast of 3 points.", "The absorption of a small sphere of it in water has no strong, clear peak between 0.5 and 5 eV, but rises to 74 μm² per μm³ by 5 eV. The sphere's plasmon needs ε₁ near −3.5 and a small ε₂.", "From 0.3 eV, the lowest energy that is looked at, to 1.02 eV, ε₁ is negative for one polarisation and positive for another, and that is the widest of several such stretches. But to count as hyperbolic it has to be larger in size than ε₂ in both, and no such range is 0.05 eV wide. Within that stretch it comes nearest at 0.53 eV, where ε is −20 + 69i along b and 16 + 56i at 54° from a."]}, "run_times": {"this_property": ["r²SCAN single point with independent-particle optics (14 atoms, 240 k-points, 120-point k-mesh for the optics, 201 bands, k·p interpolation between the k-points): 60 s on 16 vCPUs (AMD EPYC)."]}}